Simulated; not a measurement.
{"formula": "Ba2RhPtGe", "space_group": "P4/nmm", "property": "optical response and colour of a metal", "method": {"name": "r²SCAN", "program": "dft", "known_error": "In our tests on 21 metals, its reflectance near 633 nm missed the measured one by 4 percentage points in the median, but by 19 to 28 in copper, TiN and AuAl₂, and in an earlier test by 38 in VN."}, "notes": ["The spectrum is that of independent particles, without local fields or spin–orbit coupling. The free electrons' damping isn't calculated, but taken as 0.1 eV. The transitions between bands are smeared by 0.1 eV, and their lifetimes, which would smooth peaks and dips, are left out.", "A reflectance is a flat surface's at normal incidence, and the colour is that of its mirror reflection in daylight. They and ε are means over polarisations. The film is free-standing and has that mean ε, and the sunlight is AM1.5G. The sphere is far smaller than the wavelength, and a value for a range is a mean over photon energy. The dip is the lowest clear local minimum from 390 to 750 nm, and its place is only rough.", "The lowest plasmon is taken as the first energy at which ε₁ rises through zero with an ε₂ under 2, or under 5 if that zero is sharp. The strongest peak of energy loss can lie far higher. Over 8 eV ε₁ often grazes zero, so the plasmon can be many eV wide, and another zero could have counted. Its energy hasn't been tested against measurement."], "values": {"unscreened_plasma_energy_of_free_electrons_eV": 2.33, "least_unscreened_plasma_energy_over_polarisations_eV": 1.13, "polarisation_of_plasmon_and_onset": "across c", "lowest_plasmon_eV": 10.13, "interband_onset_eV": null, "reflectance_percent": {"450 nm": 39, "550 nm": 33, "633 nm": 35, "650 nm": 34}, "permittivity_at_633_nm": {"ε1": 5.5, "ε2": 10}, "dip_in_reflectance": {"wavelength_nm": 550, "reflectance_percent": 33}, "interband_ε2": {"0.5 eV": 26, "0.75 eV": 23, "1 eV": 15, "1.25 eV": 17, "1.5 eV": 13, "2 eV": 11, "3 eV": 10, "5 eV": 5.6}, "colour_CIELAB": {"L*": 65, "a*": 4, "b*": -4, "C*": 6}, "sunlight_absorbed_by_an_opaque_piece_percent": 58, "daylight_through_a_10_nm_film_percent": 42, "width_of_hyperbolic_range_eV": 0.0, "absorption_of_a_small_sphere_in_water_um2_per_um3": {"400 to 700 nm": 15, "700 to 1350 nm": 8.7}, "mean_interband_ε2_from_800_to_2500_nm": 18}, "structure": {"origin_choice": 2, "cell": {"a": 4.353, "c": 15.237}, "sites": [["Ba", "2c", 0.25, 0.25, 0.1787], ["Ba", "2c", 0.25, 0.25, 0.5961], ["Rh", "2a", 0.75, 0.25, 0], ["Pt", "2c", 0.25, 0.25, 0.3825], ["Ge", "2c", 0.25, 0.25, 0.9201]], "relaxed_in": "r²SCAN", "starting_structure": "a calculated one from the Alexandria database"}, "ground_state": {"method": "r²SCAN", "program": "dft", "energy_above_hull_meV_per_atom": 30, "magnetic_order": "none"}, "notes_on_the_results": {"notes": ["The free electrons' plasma energy is 2.33 eV (2.7 across c and 1.1 along c). The plasmon is given for light polarised across c, where the crystal conducts best. That polarisation's ε₁ first rises through zero at 0.56 eV, but with an ε₂ of 27 that is too damped to count as a plasmon. The lowest zero that is sharp, or has little loss, is the plasmon at 10.13 eV.", "Up to 8 eV, the mean ε₂ of the transitions between bands has a local peak of 26 at 0.6 eV. For light polarised across c, the ε₂ of the transitions between bands is already over 1 at 0.3 eV, the lowest energy that is looked at, so no onset is given. A clear window, in which it stays under 1 just above the plasmon, is looked for only where the plasmon lies under 5 eV.", "At 633 nm, by axis, ε is 6.3 + 13i across c and 4.0 + 5.1i along c. Depending on the polarisation, it reflects 41% across c and 24% along c, a contrast of 17 points.", "Between 0.5 and 5 eV, a small sphere of it in water absorbs with its most prominent peak at 1.72 eV, where its cross-section for each volume is 15 μm² per μm³ and ε is −0.56 + 6.2i for the polarisation that absorbs most. By 5 eV that cross-section has risen further, to 85. The sphere's plasmon needs ε₁ near −3.5 and a small ε₂.", "From 5.62 eV to 6.59 eV, ε₁ is negative for one polarisation and positive for another, and that is the widest of several such stretches. But to count as hyperbolic it has to be larger in size than ε₂ in both, and no such range is 0.05 eV wide. Within that stretch it comes nearest at 6.16 eV, where ε is 0.60 + 3.5i across c and −1.5 + 3.3i along c."]}, "run_times": {"this_property": ["r²SCAN single point with independent-particle optics (10 atoms, 196 k-points, 98-point k-mesh for the optics, 189 bands, k·p interpolation between the k-points): 91 s on 4 vCPUs (AMD EPYC)."]}}